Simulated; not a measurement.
{"formula": "Hf2ZrNi3PdAs4", "space_group": "Pm", "property": "relaxed structure and formation energy", "method": {"name": "r²SCAN", "program": "dft", "known_error": "On compounds other than oxides and halides in our tests, it missed measured formation enthalpies by 0.06 eV per atom and volumes by 1.6% on average. Its competing phases and elements may have used any of our builds. Put on one zero, their energies agreed within 0.13 meV per atom in nine of ten, but about one magnetic run in fifty ended in another state."}, "notes": ["A learned potential took the relaxation's first steps, and DFT finished it. No distortion of lower symmetry was looked for, except any that an order of spins or orbitals brings, so the crystal may be unstable against one.", "The values with spin–orbit coupling rest on a further run, with no atom moved. All the others leave it out.", "The hull is built from a list of measured and predicted phases of these elements, in the same method. Most of those were relaxed by a learned potential and then loosely by DFT, which in a few left the potential's cell as it was.", "In our tests the cohesive energies of 22 transition metals missed by 0.4 eV per atom on average, and a compound carries its elements' errors in proportion.", "The states at the Fermi level are averaged over about 0.1 eV.", "A label such as Hf1 counts that element's sites, in the structure's order.", "The formation energy is relative to hcp Hf, ω-Zr (lower in r²SCAN than its usual form), ferromagnetic fcc Ni, fcc Pd (ferromagnetic in r²SCAN, unlike the real metal; the moments lower that metal by about 10 meV per Pd atom) and black As (not its usual form).", "Our list of phases has no other structure of this formula, so none was compared."], "structure": {"cell": {"a": 6.543, "b": 3.811, "c": 7.308, "beta": 90.14}, "sites": [["Hf", "1a", 0, 0, 0], ["Hf", "1b", 0.0614, 0.5, 0.3815], ["Zr", "1a", 0.5133, 0, 0.8724], ["Ni", "1a", 0.9116, 0, 0.6301], ["Ni", "1b", 0.1542, 0.5, 0.7484], ["Ni", "1b", 0.703, 0.5, 0.1284], ["Pd", "1a", 0.3922, 0, 0.2604], ["As", "1a", 0.2827, 0, 0.5825], ["As", "1a", 0.7763, 0, 0.3195], ["As", "1b", 0.2912, 0.5, 0.0543], ["As", "1b", 0.789, 0.5, 0.7919]], "relaxed_in": "r²SCAN", "before_relaxation": {"source": "a calculated one from the Open Quantum Materials Database", "space_group": "Pm", "cell": {"a": 6.546, "b": 3.832, "c": 7.389, "beta": 90.05}, "sites": [["Hf", "1a", 0, 0, 0], ["Hf", "1b", 0.063, 0.5, 0.3785], ["Zr", "1a", 0.5128, 0, 0.8705], ["Ni", "1a", 0.913, 0, 0.6279], ["Ni", "1b", 0.1584, 0.5, 0.7467], ["Ni", "1b", 0.7016, 0.5, 0.1277], ["Pd", "1a", 0.3925, 0, 0.258], ["As", "1a", 0.2865, 0, 0.5786], ["As", "1a", 0.7762, 0, 0.3189], ["As", "1b", 0.2925, 0.5, 0.0522], ["As", "1b", 0.7903, 0.5, 0.7916]]}}, "values": {"formation_energy_eV_per_atom": -0.823, "energy_above_hull_meV_per_atom": 28, "cohesive_energy_eV_per_atom": 5.18, "band_gap_eV": 0.0, "states_at_fermi_level_per_eV_per_atom": 0.12, "unenhanced_sommerfeld_coefficient_mJ_per_K2_per_mol_of_atoms": 0.28, "density_g_per_cm3": 9.39, "volume_Å3_per_atom": 16.57, "magnetic_order": "none", "formation_energy_with_spin_orbit_eV_per_atom": -0.822, "band_gap_with_spin_orbit_eV": 0.0, "states_at_fermi_level_with_spin_orbit_per_eV_per_atom": 0.12, "dimensions_of_bonding": 3, "is_polar": true, "nearest_neighbours_Å": {"Ni–As": 2.38, "Pd–As": 2.46, "Zr–As": 2.6, "Hf–As": 2.7}, "neighbours": {"Hf1": "5 As (2 at 2.72, 1 at 2.76 and 2 at 2.80 Å), 5 Ni (1 at 2.76, 2 at 2.84 and 2 at 2.88 Å), 1 Pd at 3.19 Å, 2 Zr at 3.32 and 3.49 Å and 2 Hf at 3.40 Å [1 more As at 3.57 Å]", "Hf2": "5 As (2 at 2.70, 2 at 2.81 and 1 at 2.83 Å), 4 Ni (1 at 2.75, 2 at 2.81 and 1 at 2.98 Å), 2 Pd at 3.02 Å and 2 Hf at 3.40 Å [1 more As at 3.49 Å]", "Zr": "5 As (1 at 2.60, 2 at 2.69 and 2 at 2.74 Å), 5 Ni (2 at 2.94, 1 at 3.15 and 2 at 3.16 Å), 1 Pd at 2.95 Å and 2 Hf at 3.32 and 3.49 Å [1 more As at 3.69 Å]", "Ni1": "4 As (2 at 2.38, 1 at 2.43 and 1 at 2.45 Å), 2 Ni at 2.63 Å, 3 Hf (1 at 2.76 and 2 at 2.81 Å) and 1 Zr at 3.15 Å [NiAs₄ tetrahedron, angles 103 to 114°]", "Ni2": "4 As at 2.41 Å, 2 Ni at 2.63 Å, 3 Hf (1 at 2.75 and 2 at 2.84 Å) and 2 Zr at 3.16 Å [NiAs₄ tetrahedron, angles 104 to 114°]", "Ni3": "4 As (2 at 2.41, 1 at 2.52 and 1 at 2.75 Å), 3 Hf (2 at 2.88 and 1 at 2.98 Å), 2 Zr at 2.94 Å and 2 Pd at 2.95 Å [NiAs₄ tetrahedron, uneven bonds, angles 92 to 121°]", "Pd": "4 As (1 at 2.46, 2 at 2.52 and 1 at 2.55 Å), 1 Zr at 2.95 Å, 2 Ni at 2.95 Å and 3 Hf (2 at 3.02 and 1 at 3.19 Å) [PdAs₄ tetrahedron, angles 97 to 120°]", "As1": "3 Ni (2 at 2.41 and 1 at 2.45 Å), 1 Pd at 2.46 Å, 1 Zr at 2.60 Å and 2 Hf at 2.81 Å", "As2": "3 Ni (2 at 2.41 and 1 at 2.43 Å), 1 Pd at 2.55 Å and 3 Hf (2 at 2.70 and 1 at 2.76 Å)", "As3": "2 Ni at 2.41 and 2.75 Å, 2 Pd at 2.52 Å, 3 Hf (2 at 2.72 and 1 at 2.83 Å) and 2 Zr at 2.74 Å", "As4": "4 Ni (2 at 2.38, 1 at 2.41 and 1 at 2.52 Å), 2 Zr at 2.69 Å and 2 Hf at 2.80 Å"}, "shortest_distances_of_other_pairs_Å": {"Zr–Zr": 3.81, "Pd–Pd": 3.81}, "lowest_mixture_of_other_formulas": [{"formula": "Hf3Ni3As4", "space_group": "I-43d", "share_of_atoms": 0.455, "formation_energy_eV_per_atom": -0.851, "structure_is_from": "Alexandria"}, {"formula": "Zr2Ni3As3", "space_group": "Pnma", "share_of_atoms": 0.364, "formation_energy_eV_per_atom": -0.861, "structure_is_from": "OQMD"}, {"formula": "Hf3Pd4As4", "space_group": "Pm", "share_of_atoms": 0.115, "formation_energy_eV_per_atom": -0.847, "structure_is_from": "OQMD"}, {"formula": "HfPd3", "space_group": "P6_3/mmc", "share_of_atoms": 0.042, "formation_energy_eV_per_atom": -0.881, "structure_is_from": "the Materials Project"}, {"formula": "HfPd5As", "space_group": "P4/mmm", "share_of_atoms": 0.025, "formation_energy_eV_per_atom": -0.684, "structure_is_from": "Alexandria"}], "energy_above_that_mixture_meV_per_atom": 28}, "notes_on_the_results": {"notes": ["Through its 5 As, Hf1 shares edges with 4 Hf, 2 Zr, 5 Ni and 1 Pd, and corners with 4 Zr, 5 Ni and 3 Pd. Through its 5 As, Hf2 shares edges with 4 Hf, 4 Ni and 2 Pd, and corners with 4 Zr, 6 Ni and 2 Pd. Through its 5 As, Zr shares edges with 2 Hf, 2 Zr, 5 Ni and 1 Pd, and corners with 8 Hf, 5 Ni and 3 Pd. Through its 4 As, Ni1 shares edges with 3 Hf, 1 Zr and 2 Ni, and corners with 3 Hf, 3 Zr, 6 Ni (Ni–As–Ni 106 to 128°) and 2 Pd. Through its 4 As, Ni2 shares edges with 3 Hf, 2 Zr and 2 Ni, and corners with 3 Hf, 2 Zr, 4 Ni (Ni–As–Ni 104 to 123°) and 4 Pd. Through its 4 As, Ni3 shares edges with 3 Hf, 2 Zr and 2 Pd, and corners with 5 Hf and 8 Ni (Ni–As–Ni 104 to 128°). Through its 4 As, Pd shares edges with 3 Hf, 1 Zr and 2 Ni, and corners with 5 Hf, 3 Zr, 6 Ni and 2 Pd (Pd–As–Pd 98°).", "No lower state came from starting with parallel spins.", "It has no gap, as the valence and conduction bands overlap, by at least 0.34 eV.", "With spin–orbit coupling it has no gap, as the valence and conduction bands overlap by at least 0.31 eV. Without it there is none, as they overlap by at least 0.34 eV. The two overlaps come from different k-points, so a change in them needn't all be the coupling's."]}, "run_times": {"relaxation_and_ground_state": ["The learned potential PET-OMat, first guess at the structure, which DFT may not use (11 atoms): 8 s on 4 vCPUs (AMD EPYC).", "r²SCAN single point, 2 runs (11 atoms): 27 s (168 k-points, light settings) and 35 s (48 k-points, spin-polarised) on 4 vCPUs (AMD EPYC).", "r²SCAN single point, 3 runs (11 atoms): from 10 s to 29 s (both of those: 168 k-points, spin-polarised, light settings) on 16 vCPUs, summing to 54 s.", "r²SCAN relaxation (11 atoms, 210 k-points, 6 steps): 15 s on 16 vCPUs (AMD EPYC).", "r²SCAN single point with band energies, 2 runs (11 atoms, 240 k-points): 22 s (bands at 334 k-points) and 1.7 min (bands at 1,108 k-points) on 16 vCPUs.", "r²SCAN single point with band energies (11 atoms, 240 k-points, bands at 20 k-points): 30 s on 4 vCPUs (AMD EPYC).", "r²SCAN single point with density of states (11 atoms, 96 k-points, 768-point k-mesh for the density of states): 11 s on 16 vCPUs (AMD EPYC).", "r²SCAN+SOC single point with density of states (11 atoms, 96 k-points, 768-point k-mesh for the density of states): 85 s on 16 vCPUs (AMD EPYC).", "r²SCAN+SOC single point with band energies (11 atoms, 96 k-points, bands at 14 k-points): 45 s on 16 vCPUs (Intel Xeon).", "Together these used 96 vCPU-minutes."]}}